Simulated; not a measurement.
{"material": "amorphous B₀.₈Si₀.₂O₁.₆ on monolayer MoS₂", "family": "amorphous insulators on monolayer channels", "design": {"channel": "MoS2", "host": "B", "guest": "Si", "share": 0.2, "nitrogen": 0}, "what": "one periodic stack of amorphous B₀.₈Si₀.₂O₁.₆ and monolayer MoS₂, with two interfaces", "formula": "Mo12B44H8O92S24Si11", "method": "A stack is periodic, with one perfect trigonal prismatic sheet of 12 formula units between the two faces of a film of the insulator. The film was melted and quenched alone by the learned potential PET-MAD, with every mass set to 25 u, and four hydrogens on each face, which extra anions balance (two H₂O in an oxide). Restraints kept it within 21 Å, the anions apart, and each hydrogen on an anion near its face. That potential, with D3's dispersion, laid the sheet on the film and set the stack's height. Then r²SCAN+rVV10 relaxed its atoms for up to about eight steps at Γ, and r²SCAN at one other k-point lined up the sheet and the film's middle by the potentials at their atoms. The insulator's edges are medians over 6 cells of the glass alone, which PET-MAD quenched and r²SCAN relaxed. They are from PBE0 with 1/ε∞ of exact exchange, in one snapshot of PET-MAD's zero-point and 300 K vibrations. The sheet is cut from the 2H crystal, as r²SCAN+rVV10 relaxes that. Its edges are the free sheet's in HSE06, each moved as spin–orbit coupling moves r²SCAN's. The code is our DFT code, but for the crystal, the spin–orbit shifts and the glass's ε∞, which are VASP's.", "check_against_measurements": {"summary": "This method failed its check, against 20 barriers for holes by photoemission on MoS₂ and WS₂ of one or more layers. A change of insulator was 1.31 eV off (root mean square), where 0.5 was allowed and predicting no change gives 1.28. The values were 1.0 eV off, and the worst, one each of TiO₂ and ZnO, 2.5 eV. Three changes of channel on silica were 0.95 eV off, against 0.57. Six conduction edges by internal photoemission were from 0.4 eV too low to 1.4 eV too high. These figures are from before hydrogen was tethered to the anions in the melt. The channel's gap, which the barrier for electrons subtracts, is unchecked, as are the density, the permittivity and the bonds.", "properties": {}}, "caveats": ["The barriers rest on the dipoles of the film's faces, which the potential and the assumed amount of hydrogen set, and the standard errors leave that out. The potential feels no long-range field, and nothing keeps a film unpolarised. So a stack's barriers are for the film's middle, between faces whose own can differ by 2 eV. An insulator that is grown on a sheet may meet it quite differently, and its screening of the sheet's gap isn't included.", "A stack has a gap if r²SCAN gives it over 0.3 eV at its one k-point. The others are averaged in, and the mean is unsound if they are the majority.", "By our own rule, a cell is partly crystallised if its cations' strongest Bragg peak is over half a perfect crystal's. Glassy ones have 0.15 to 0.4 of it, and some lie between.", "The hybrid's gaps of these glasses can miss those of real films by about 2 eV either way. Silica's is 9.9 eV against a measured 8.9 (Afanas'ev and Stesmans, 2000).", "The quick quench leaves defects in some films, such as molecules of water, or silicon with under four anions."], "this_stack": {"electron_barrier_ev": 3.983, "hole_barrier_ev": 4.311, "r2scan_gap_at_one_k_point_ev": 2.131}, "mean_of_all_stacks": {"electron_barrier_ev": 3.553, "hole_barrier_ev": 4.742, "percent_with_a_gap": 93.75}, "partly_crystallised": false, "strongest_bragg_peak_of_the_cations": 0.173, "closest_pair_across_without_hydrogen": {"atoms": "S–B", "angstrom": 3.12}, "hydrogens_on_no_anion": 0, "oxygens_with_two_or_more_hydrogens": 0, "silicons_with_under_four_anions": 0, "quench_ps": 14.4, "structure_from_learned_potential": {"lattice_angstrom": [[11.0, 0.0, 0.0], [-5.5, 9.526, 0.0], [0.0, 0.0, 28.444]], "sites_fractional": [["Mo", 0.1585, 0.653, 0.0573], ["S", 0.825, 0.3201, 0.0023], ["S", 0.8252, 0.3186, 0.1115], ["Mo", 0.3245, 0.9857, 0.0566], ["S", 0.9909, 0.6524, 0.0034], ["S", 0.9916, 0.6531, 0.1121], ["Mo", 0.1574, 0.1522, 0.0561], ["S", 0.8248, 0.8191, 0.0023], ["S", 0.824, 0.8196, 0.1117], ["Mo", 0.3257, 0.4861, 0.0564], ["S", 0.9908, 0.1524, 0.0016], ["S", 0.9915, 0.1524, 0.1108], ["Mo", 0.4915, 0.8189, 0.057], ["S", 0.1585, 0.4872, 0.0022], ["S", 0.1587, 0.4856, 0.1114], ["Mo", 0.4913, 0.319, 0.0563], ["S", 0.1573, 0.9851, 0.002], ["S", 0.1584, 0.9872, 0.1111], ["Mo", 0.6582, 0.6528, 0.0567], ["S", 0.3249, 0.3191, 0.0015], ["S", 0.3237, 0.318, 0.1106], ["Mo", 0.8242, 0.9854, 0.0566], ["S", 0.4926, 0.6535, 0.002], ["S", 0.492, 0.6527, 0.111], ["Mo", 0.6582, 0.1519, 0.0565], ["S", 0.3247, 0.8188, 0.0023], ["S", 0.3254, 0.82, 0.1117], ["Mo", 0.8244, 0.4856, 0.0574], ["S", 0.4909, 0.1517, 0.002], ["S", 0.4923, 0.1532, 0.1108], ["Mo", 0.9908, 0.8194, 0.0572], ["S", 0.659, 0.4866, 0.0022], ["S", 0.657, 0.4857, 0.1115], ["Mo", 0.9916, 0.319, 0.0566], ["S", 0.6566, 0.9841, 0.0023], ["S", 0.658, 0.9859, 0.1116], ["O", 0.0426, 0.3144, 0.3068], ["B", 0.4988, 0.9329, 0.2852], ["B", 0.0922, 0.001, 0.6972], ["B", 0.4012, 0.6722, 0.5888], ["O", 0.2709, 0.805, 0.4287], ["B", 0.4869, 0.4219, 0.7722], ["B", 0.5595, 0.0659, 0.7499], ["O", 0.3785, 0.4797, 0.4385], ["O", 0.6002, 0.5406, 0.7905], ["O", 0.0838, 0.3589, 0.5653], ["O", 0.186, 0.3003, 0.8487], ["B", 0.1185, 0.6124, 0.3306], ["B", 0.5985, 0.3809, 0.6055], ["O", 0.9397, 0.9955, 0.4359], ["O", 0.7317, 0.4849, 0.5955], ["B", 0.7195, 0.1061, 0.5348], ["B", 0.0143, 0.0275, 0.3156], ["O", 0.412, 0.1224, 0.2152], ["O", 0.6079, 0.552, 0.226], ["Si", 0.4059, 0.7097, 0.3326], ["O", 0.3248, 0.537, 0.574], ["O", 0.5841, 0.0846, 0.7039], ["O", 0.2825, 0.2411, 0.4602], ["O", 0.8727, 0.8143, 0.4928], ["B", 0.3013, 0.7726, 0.648], ["O", 0.988, 0.2075, 0.4883], ["O", 0.8268, 0.1919, 0.2447], ["O", 0.0323, 0.9655, 0.8619], ["O", 0.1103, 0.9756, 0.4821], ["B", 0.9808, 0.5579, 0.4975], ["O", 0.9744, 0.9075, 0.6724], ["O", 0.9823, 0.893, 0.322], ["O", 0.7572, 0.0852, 0.433], ["B", 0.8451, 0.5765, 0.7199], ["O", 0.5289, 0.3891, 0.4508], ["O", 0.5356, 0.3624, 0.6486], ["O", 0.8562, 0.5082, 0.898], ["O", 0.4418, 0.6632, 0.6895], ["B", 0.4592, 0.5203, 0.2214], ["B", 0.9274, 0.9478, 0.6334], ["B", 0.5413, 0.0402, 0.8129], ["B", 0.0599, 0.2763, 0.8642], ["O", 0.794, 0.9347, 0.8929], ["B", 0.2106, 0.4136, 0.5868], ["O", 0.0233, 0.6078, 0.2985], ["B", 0.2803, 0.0786, 0.2208], ["O", 0.0839, 0.2429, 0.2204], ["O", 0.1836, 0.1315, 0.6806], ["B", 0.9221, 0.6521, 0.8971], ["O", 0.0645, 0.7372, 0.8972], ["O", 0.2492, 0.1253, 0.8263], ["B", 0.7876, 0.2899, 0.2391], ["B", 0.142, 0.9913, 0.8334], ["O", 0.6689, 0.7544, 0.7344], ["O", 0.6173, 0.0549, 0.5011], ["B", 0.3772, 0.9417, 0.431], ["O", 0.5119, 0.9697, 0.4275], ["Si", 0.9209, 0.1323, 0.4385], ["O", 0.6104, 0.2355, 0.8976], ["O", 0.0172, 0.0664, 0.6089], ["O", 0.226, 0.3356, 0.6213], ["O", 0.8506, 0.7099, 0.2298], ["O", 0.6029, 0.1654, 0.7862], ["B", 0.5357, 0.7464, 0.2519], ["B", 0.3895, 0.1825, 0.5636], ["O", 0.8562, 0.6737, 0.7529], ["O", 0.7208, 0.5924, 0.5251], ["O", 0.9338, 0.0494, 0.2835], ["O", 0.9126, 0.5543, 0.5383], ["Si", 0.1089, 0.2787, 0.3531], ["O", 0.2607, 0.4101, 0.3646], ["O", 0.4813, 0.3771, 0.7272], ["B", 0.894, 0.5031, 0.2857], ["B", 0.6402, 0.4924, 0.4262], ["B", 0.3457, 0.513, 0.3963], ["B", 0.9638, 0.7961, 0.3551], ["O", 0.9611, 0.579, 0.7034], ["O", 0.7283, 0.0147, 0.5646], ["O", 0.337, 0.7419, 0.6057], ["O", 0.2852, 0.1422, 0.5959], ["O", 0.6157, 0.9513, 0.6464], ["B", 0.5302, 0.1425, 0.2407], ["O", 0.154, 0.037, 0.224], ["B", 0.1375, 0.8709, 0.7633], ["O", 0.7202, 0.4776, 0.7028], ["O", 0.5246, 0.2873, 0.5703], ["B", 0.827, 0.0706, 0.8847], ["O", 0.1184, 0.1383, 0.3403], ["B", 0.3959, 0.3682, 0.45], ["O", 0.3601, 0.1131, 0.522], ["O", 0.4628, 0.8785, 0.3296], ["B", 0.2662, 0.2566, 0.8249], ["B", 0.7736, 0.678, 0.4865], ["B", 0.5513, 0.7082, 0.7116], ["O", 0.5446, 0.0221, 0.8592], ["O", 0.5151, 0.8657, 0.2481], ["O", 0.7531, 0.1282, 0.9042], ["O", 0.0844, 0.5957, 0.3781], ["O", 0.79, 0.8661, 0.6218], ["O", 0.6832, 0.7913, 0.2393], ["O", 0.8146, 0.2467, 0.5382], ["O", 0.4931, 0.9409, 0.7767], ["Si", 0.972, 0.2029, 0.2635], ["O", 0.0627, 0.8206, 0.3885], ["O", 0.0022, 0.241, 0.3964], ["O", 0.384, 0.9, 0.6696], ["Si", 0.9778, 0.3205, 0.522], ["O", 0.7906, 0.802, 0.8163], ["O", 0.0109, 0.6552, 0.4626], ["B", 0.638, 0.1322, 0.8878], ["B", 0.5259, 0.975, 0.6717], ["O", 0.8828, 0.4285, 0.2458], ["O", 0.5438, 0.7424, 0.5826], ["O", 0.1563, 0.7732, 0.7408], ["O", 0.1151, 0.9671, 0.7407], ["O", 0.9394, 0.1527, 0.8563], ["Si", 0.1065, 0.7172, 0.4156], ["B", 0.9746, 0.9282, 0.4694], ["B", 0.5811, 0.4083, 0.6931], ["O", 0.7272, 0.6249, 0.4424], ["O", 0.442, 0.6303, 0.219], ["B", 0.099, 0.6824, 0.704], ["O", 0.02, 0.46, 0.4909], ["O", 0.7751, 0.4618, 0.3121], ["O", 0.2437, 0.6377, 0.3142], ["Si", 0.6655, 0.8913, 0.6029], ["O", 0.5048, 0.6815, 0.2984], ["O", 0.3472, 0.0478, 0.4347], ["O", 0.0545, 0.3818, 0.889], ["O", 0.8408, 0.6729, 0.3532], ["O", 0.5143, 0.0649, 0.2787], ["O", 0.1727, 0.6824, 0.6658], ["O", 0.8409, 0.7153, 0.8959], ["B", 0.7236, 0.6994, 0.2325], ["O", 0.1482, 0.8833, 0.8112], ["Si", 0.8669, 0.8538, 0.8669], ["O", 0.3741, 0.3584, 0.8007], ["O", 0.6527, 0.2528, 0.2254], ["O", 0.4071, 0.6512, 0.3847], ["Si", 0.1799, 0.1727, 0.626], ["Si", 0.7292, 0.6894, 0.7748], ["B", 0.7884, 0.5437, 0.5527], ["O", 0.37, 0.3818, 0.2201], ["B", 0.6294, 0.0391, 0.4539], ["B", 0.763, 0.5325, 0.3502], ["O", 0.6626, 0.4543, 0.3825], ["Si", 0.2733, 0.0933, 0.4744], ["H", 0.6287, 0.4761, 0.225], ["H", 0.9273, 0.8022, 0.2374], ["H", 0.2707, 0.3556, 0.2201], ["H", 0.0983, 0.1633, 0.2139], ["H", 0.9192, 0.4706, 0.8974], ["H", 0.1489, 0.4557, 0.8955], ["H", 0.1185, 0.6921, 0.8916], ["H", 0.6883, 0.3236, 0.9085]]}, "structure_after_r2scan": {"lattice_angstrom": [[11.0, 0.0, 0.0], [-5.5, 9.526, 0.0], [0.0, 0.0, 28.444]], "sites_fractional": [["Mo", 0.1759, 0.6054, 0.0594], ["S", 0.8424, 0.2724, 0.0041], ["S", 0.8423, 0.2711, 0.1141], ["Mo", 0.3422, 0.9382, 0.0588], ["S", 0.0084, 0.6049, 0.0052], ["S", 0.0089, 0.6052, 0.1145], ["Mo", 0.1753, 0.1046, 0.0585], ["S", 0.8429, 0.7721, 0.0041], ["S", 0.8416, 0.7719, 0.1139], ["Mo", 0.3422, 0.438, 0.0586], ["S", 0.0082, 0.105, 0.0037], ["S", 0.009, 0.1049, 0.1134], ["Mo", 0.5088, 0.7718, 0.059], ["S", 0.1756, 0.4393, 0.0041], ["S", 0.1761, 0.4383, 0.1139], ["Mo", 0.509, 0.2714, 0.0586], ["S", 0.175, 0.9374, 0.0039], ["S", 0.1763, 0.9392, 0.1139], ["Mo", 0.676, 0.605, 0.0586], ["S", 0.3423, 0.2713, 0.0035], ["S", 0.3418, 0.2707, 0.1132], ["Mo", 0.8417, 0.9382, 0.0588], ["S", 0.5092, 0.6053, 0.0038], ["S", 0.5093, 0.6044, 0.1132], ["Mo", 0.6758, 0.1047, 0.0589], ["S", 0.3419, 0.7713, 0.0041], ["S", 0.3427, 0.7723, 0.1141], ["Mo", 0.842, 0.4381, 0.0595], ["S", 0.509, 0.1044, 0.0039], ["S", 0.5094, 0.1049, 0.1136], ["Mo", 0.0089, 0.7721, 0.0594], ["S", 0.6764, 0.4382, 0.0039], ["S", 0.6746, 0.4382, 0.114], ["Mo", 0.009, 0.2719, 0.0589], ["S", 0.675, 0.9378, 0.004], ["S", 0.6754, 0.9382, 0.1141], ["O", 0.0181, 0.3287, 0.3075], ["B", 0.485, 0.9505, 0.2849], ["B", 0.1135, 0.0169, 0.6958], ["B", 0.4239, 0.6981, 0.5879], ["O", 0.2594, 0.8245, 0.4333], ["B", 0.5108, 0.4101, 0.7765], ["B", 0.5257, 0.089, 0.7409], ["O", 0.3412, 0.4927, 0.4394], ["O", 0.6303, 0.528, 0.7917], ["O", 0.1188, 0.4045, 0.5614], ["O", 0.1872, 0.2574, 0.837], ["B", 0.1046, 0.6374, 0.3309], ["B", 0.5874, 0.4034, 0.6052], ["O", 0.9342, 0.0218, 0.439], ["O", 0.72, 0.5098, 0.5959], ["B", 0.7395, 0.1455, 0.5407], ["B", 0.9973, 0.045, 0.3151], ["O", 0.3954, 0.153, 0.2163], ["O", 0.5823, 0.558, 0.2262], ["Si", 0.3875, 0.7273, 0.3321], ["O", 0.3591, 0.557, 0.5816], ["O", 0.5402, 0.1122, 0.6946], ["O", 0.2635, 0.2565, 0.4602], ["O", 0.8622, 0.8369, 0.4948], ["B", 0.2953, 0.7807, 0.6383], ["O", 0.9901, 0.2416, 0.4888], ["O", 0.7977, 0.207, 0.2487], ["O", 0.0613, 0.9465, 0.8615], ["O", 0.1012, 0.9907, 0.483], ["B", 0.9712, 0.5838, 0.4979], ["O", 0.9766, 0.9407, 0.6799], ["O", 0.9741, 0.9121, 0.3202], ["O", 0.7465, 0.1035, 0.4403], ["B", 0.8399, 0.5546, 0.7089], ["O", 0.5064, 0.4203, 0.4516], ["O", 0.5247, 0.3815, 0.6485], ["O", 0.897, 0.488, 0.8985], ["O", 0.4829, 0.7293, 0.6837], ["B", 0.4374, 0.5361, 0.2194], ["B", 0.923, 0.9872, 0.6446], ["B", 0.5349, 0.0533, 0.8023], ["B", 0.0664, 0.2289, 0.8591], ["O", 0.8154, 0.8999, 0.8913], ["B", 0.2289, 0.4456, 0.5912], ["O", 0.0044, 0.6361, 0.3019], ["B", 0.2624, 0.1069, 0.2204], ["O", 0.0507, 0.2582, 0.2196], ["O", 0.2032, 0.1494, 0.6792], ["B", 0.9594, 0.6317, 0.8962], ["O", 0.101, 0.7218, 0.8986], ["O", 0.2721, 0.0965, 0.8205], ["B", 0.7659, 0.3109, 0.2444], ["B", 0.1577, 0.966, 0.828], ["O", 0.6623, 0.7441, 0.7418], ["O", 0.629, 0.105, 0.51], ["B", 0.3668, 0.9608, 0.4367], ["O", 0.5002, 0.9868, 0.4417], ["Si", 0.9123, 0.1562, 0.4416], ["O", 0.645, 0.2227, 0.8904], ["O", 0.0102, 0.1014, 0.618], ["O", 0.2146, 0.3659, 0.6302], ["O", 0.8259, 0.7057, 0.2382], ["O", 0.5895, 0.1828, 0.7784], ["B", 0.5214, 0.7616, 0.2523], ["B", 0.3787, 0.2126, 0.561], ["O", 0.853, 0.6646, 0.736], ["O", 0.7059, 0.6141, 0.5254], ["O", 0.9131, 0.0647, 0.2841], ["O", 0.899, 0.5774, 0.538], ["Si", 0.0867, 0.295, 0.3531], ["O", 0.2381, 0.4283, 0.3635], ["O", 0.4861, 0.3751, 0.7297], ["B", 0.8752, 0.5297, 0.2891], ["B", 0.6148, 0.5251, 0.4265], ["B", 0.3184, 0.5296, 0.3962], ["B", 0.9583, 0.8209, 0.3554], ["O", 0.9549, 0.5601, 0.6894], ["O", 0.7535, 0.0447, 0.5637], ["O", 0.3488, 0.7639, 0.5974], ["O", 0.2674, 0.1862, 0.5886], ["O", 0.5954, 0.0009, 0.6351], ["B", 0.5092, 0.1652, 0.2422], ["O", 0.136, 0.0649, 0.2226], ["B", 0.1478, 0.8519, 0.7535], ["O", 0.7139, 0.44, 0.7002], ["O", 0.5147, 0.3123, 0.5695], ["B", 0.8324, 0.0286, 0.8796], ["O", 0.0983, 0.1558, 0.3406], ["B", 0.3699, 0.3882, 0.4505], ["O", 0.3534, 0.136, 0.5211], ["O", 0.45, 0.8972, 0.3298], ["B", 0.2873, 0.2275, 0.8219], ["B", 0.7575, 0.7032, 0.4876], ["B", 0.5708, 0.7359, 0.7115], ["O", 0.5626, 0.0198, 0.8444], ["O", 0.507, 0.8847, 0.2487], ["O", 0.7472, 0.0741, 0.8973], ["O", 0.0788, 0.6199, 0.379], ["O", 0.7816, 0.9156, 0.638], ["O", 0.6682, 0.7991, 0.2419], ["O", 0.8374, 0.2843, 0.547], ["O", 0.4605, 0.9605, 0.7654], ["Si", 0.9449, 0.2169, 0.2644], ["O", 0.0618, 0.847, 0.3872], ["O", 0.9813, 0.2576, 0.3968], ["O", 0.3557, 0.9095, 0.6602], ["Si", 0.994, 0.3581, 0.5244], ["O", 0.8303, 0.7871, 0.8119], ["O", 0.9933, 0.6745, 0.4614], ["B", 0.6556, 0.1105, 0.878], ["B", 0.4958, 0.003, 0.6622], ["O", 0.8669, 0.4468, 0.2521], ["O", 0.5662, 0.7783, 0.5829], ["O", 0.1446, 0.7402, 0.7325], ["O", 0.1607, 0.9648, 0.7293], ["O", 0.9406, 0.1128, 0.8494], ["Si", 0.0977, 0.7403, 0.4163], ["B", 0.9658, 0.9499, 0.4715], ["B", 0.5766, 0.4005, 0.6931], ["O", 0.7047, 0.6555, 0.4438], ["O", 0.4275, 0.6504, 0.2183], ["B", 0.0929, 0.6622, 0.6928], ["O", 0.0229, 0.4949, 0.4938], ["O", 0.7554, 0.4935, 0.3144], ["O", 0.2269, 0.661, 0.3123], ["Si", 0.6705, 0.9323, 0.6047], ["O", 0.484, 0.6942, 0.2986], ["O", 0.3369, 0.0678, 0.4345], ["O", 0.0698, 0.3238, 0.8917], ["O", 0.8317, 0.7025, 0.3592], ["O", 0.4898, 0.0768, 0.2772], ["O", 0.173, 0.6722, 0.6548], ["O", 0.8736, 0.6887, 0.8911], ["B", 0.7011, 0.701, 0.2364], ["O", 0.1405, 0.8544, 0.8016], ["Si", 0.896, 0.8284, 0.8645], ["O", 0.4118, 0.3393, 0.8092], ["O", 0.6332, 0.2818, 0.231], ["O", 0.3839, 0.6679, 0.3846], ["Si", 0.1773, 0.2047, 0.6293], ["Si", 0.7451, 0.6777, 0.7711], ["B", 0.7754, 0.5674, 0.5526], ["O", 0.3412, 0.3994, 0.2158], ["B", 0.6243, 0.0663, 0.4641], ["B", 0.7424, 0.5654, 0.3519], ["O", 0.6314, 0.4906, 0.3815], ["Si", 0.2623, 0.1126, 0.4742], ["H", 0.5982, 0.4784, 0.2255], ["H", 0.9005, 0.7966, 0.2485], ["H", 0.244, 0.3794, 0.2161], ["H", 0.0717, 0.1824, 0.2138], ["H", 0.9611, 0.452, 0.9003], ["H", 0.1652, 0.3923, 0.8997], ["H", 0.1583, 0.679, 0.9018], ["H", 0.7248, 0.3008, 0.9053]]}, "definitions": "The barrier for holes is the channel's valence edge less the insulator's, and that for electrons is the insulator's conduction edge less the channel's. By our own rule, the glass's valence edge passes over one filled level for every 20 anions, which in oxides usually puts it 0.2 to 0.7 eV under the highest, and with nitrogen can put it further. Its conduction edge passes over up to as many empty levels that are spread over fewer than ten atoms.", "run_times": ["r²SCAN and HSE06 on the channel in our DFT code, 2 runs (3 to 12 atoms): 8 to 30 s each on 16 vCPUs (AMD EPYC, Intel Xeon).", "melt, quench and vibrations of the glass with PET-MAD, 6 runs (130 atoms): 3,027 to 3,882 s each on 4 vCPUs (AMD EPYC).", "r²SCAN relaxation of the glass in our DFT code, 6 runs (130 atoms): 197 to 810 s each on 16 vCPUs (AMD EPYC, Intel Xeon).", "levels of the glass in our DFT code, once with HSE06 and twice with dielectric-dependent PBE0, 6 runs (130 atoms): 247 to 446 s each on 16 vCPUs (AMD EPYC).", "melt and quench of the film with PET-MAD, 16 runs (155 atoms): 1,628 to 8,226 s each on 4 vCPUs (AMD EPYC, Intel Xeon).", "relaxation of the sheet on the film with PET-MAD and D3, 16 runs (191 atoms): 598 to 1,290 s each on 4 vCPUs (AMD EPYC).", "r²SCAN+rVV10 relaxation of the stack in our DFT code, 16 runs (191 atoms): 66 to 151 s each on 16 vCPUs (AMD EPYC, Intel Xeon)."]}